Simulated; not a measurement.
{"formula": "K2NiBr2Cl2", "space_group": "Fmmm", "property": "relaxed structure and formation energy", "method": {"name": "r²SCAN+U+rVV10 (U = 2.4 eV on Ni)", "program": "dft", "known_error": "On oxides and halides with a U in our tests, it missed measured formation enthalpies by 0.03 eV per atom and volumes by 2% on average. Its competing phases and elements may have used any of our builds. Put on one zero, their energies agreed within 0.13 meV per atom in nine of ten, but about one magnetic run in fifty ended in another state."}, "notes": ["A learned potential took the relaxation's first steps, and DFT finished it. No distortion of lower symmetry was looked for, except any that an order of spins or orbitals brings, so the crystal may be unstable against one.", "The hull is built from a list of measured and predicted phases of these elements, in the same method. Most of those were relaxed by a learned potential and then loosely by DFT, which in a few left the potential's cell as it was.", "The energies of the metals with a U, and of O₂, F₂ and Cl₂, each have a shift that is fitted to measured formation enthalpies.", "The formation energy is relative to bcc K, Ni's fitted energy, solid Br₂ and Cl₂'s fitted energy.", "Our list of phases has no other structure of this formula, so none was compared.", "Its gap is called direct or indirect in the zone of the magnetic cell, which is twice as large as the crystal's primitive cell and folds its bands.", "In our tests on five chlorides and bromides, the gap in r²SCAN with a U was up to 1.5 eV too narrow.", "r²SCAN+U+rVV10 can choose the wrong magnetic order, or give one to a crystal that really has none."], "caution": "Some of these results are doubtful; see the notes after them.", "values": {"formation_energy_eV_per_atom": -1.45, "energy_above_hull_meV_per_atom": 128, "band_gap_eV": 1.76, "gap_is_direct": false, "least_direct_gap_eV": 1.77, "density_g_per_cm3": 2.91, "volume_Å3_per_atom": 29.98, "magnetic_order": "antiferromagnetic", "kind_of_order_is_decided_in_this_method": true, "net_moment_μB_per_formula_unit": 0.0, "dimensions_of_bonding": 3, "is_polar": false, "nearest_neighbours_Å": {"Ni–Cl": 2.3, "Ni–Br": 2.49, "K–Cl": 3.15}, "neighbours": {"K": "4 Cl at 3.15 Å and 4 Br at 3.40 Å [distorted KCl₄Br₄ cube]", "Ni": "2 Cl at 2.30 Å and 2 Br at 2.49 Å [NiCl₂Br₂ square]", "Br": "1 Ni at 2.49 Å and 4 K at 3.40 Å", "Cl": "1 Ni at 2.30 Å and 4 K at 3.15 Å"}, "lowest_mixture_of_other_formulas": [{"formula": "KNiCl3", "space_group": "P6_3cm", "share_of_atoms": 0.476, "formation_energy_eV_per_atom": -1.53, "structure_is_from": "the Materials Project"}, {"formula": "KBr", "space_group": "Fm-3m", "share_of_atoms": 0.381, "formation_energy_eV_per_atom": -1.979, "structure_is_from": "the Materials Project"}, {"formula": "NiBr2", "space_group": "R-3m", "share_of_atoms": 0.143, "formation_energy_eV_per_atom": -0.666, "structure_is_from": "the Materials Project"}], "energy_above_that_mixture_meV_per_atom": 128}, "structure": {"cell": {"a": 8.067, "b": 9.531, "c": 10.919}, "sites": [["K", "8f", 0.25, 0.25, 0.25], ["Ni", "4a", 0, 0, 0], ["Br", "8h", 0, 0.2608, 0], ["Cl", "8i", 0, 0, 0.2109]], "relaxed_in": "r²SCAN+U+rVV10 (U = 2.4 eV on Ni)", "before_relaxation": {"source": "a calculated one from the Alexandria database", "space_group": "Fmmm", "cell": {"a": 8.642, "b": 9.715, "c": 10.737}, "sites": [["K", "8f", 0.25, 0.25, 0.25], ["Ni", "4a", 0, 0, 0], ["Br", "8h", 0, 0.2423, 0], ["Cl", "8i", 0, 0, 0.2045]]}}, "notes_on_the_results": {"notes": ["Occupations of the d shells' natural orbitals, out of 1 for each spin, with U = 2.4 eV on Ni: Ni, majority 1.00 × 4, 0.99 and minority 1.00 × 3, 0.29, 0.03.", "The electrons with a U may settle in several states, and this is the lowest that a search found in this cell."]}, "run_times": {"relaxation_and_ground_state": ["The learned potential PET-OMat, first guess at the structure, which DFT may not use (7 atoms): 12 s on 4 vCPUs (AMD EPYC).", "r²SCAN+U+rVV10 single point, 21 runs: from 7 s (7 atoms, 32 k-points, light settings) to 36 s (7 atoms, 6×6×6 k-mesh, spin-polarised) on 4 vCPUs (Intel Xeon), summing to 6.0 min.", "r²SCAN+U+rVV10 single point, 3 runs (14 atoms, spin-polarised): from 6 s (48 k-points, light settings) to 14 s (96 k-points) on 16 vCPUs (Intel Xeon), summing to 30 s.", "r²SCAN+U+rVV10 search for the lowest filling of the orbitals, 2 runs (spin-polarised, light settings): 28 s (14 atoms, 8 k-points) and 3.6 min (7 atoms, 16 k-points) on 4 vCPUs (Intel Xeon).", "r²SCAN+U+rVV10 search for the lowest filling of the orbitals (14 atoms, 8 k-points, spin-polarised, light settings): 12 s on 16 vCPUs (Intel Xeon).", "r²SCAN+U+rVV10 relaxation, 3 runs: from 11 s (7 atoms, 4×4×4 k-mesh, spin-polarised, 6 steps) to 16 s (14 atoms, 18 k-points, spin-polarised, 7 steps) on 16 vCPUs (Intel Xeon), summing to 39 s.", "r²SCAN+U+rVV10 relaxation (7 atoms, 36 k-points, spin-polarised, 7 steps): 27 s on 4 vCPUs (Intel Xeon).", "r²SCAN+U+rVV10 single point, 20 runs (spin-polarised): from 5 s (14 atoms, 16 k-points, light settings) to 75 s (14 atoms, 48 k-points, light settings) on 16 vCPUs (Intel Xeon), summing to 8.3 min.", "r²SCAN+U+rVV10 relaxation, 5 runs (spin-polarised): from 18 s (7 atoms, 4×4×4 k-mesh, 2 steps) to 72 s (14 atoms, 24 k-points, 7 steps) on 16 vCPUs (Intel Xeon), summing to 3.0 min.", "r²SCAN+U+rVV10 single point with band energies, 3 runs (14 atoms, 108 k-points, spin-polarised): from 11 s (bands at 10 k-points) to 1.9 min (bands at 15 k-points) on 16 vCPUs (Intel Xeon), summing to 2.4 min.", "Together these used 4.7 vCPU-hours."]}}